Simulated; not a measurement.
{"formula": "LuBr2Cl", "space_group": "C2/m", "property": "spin–orbit splittings at the band edges", "method": {"name": "r²SCAN with spin–orbit coupling", "program": "dft", "known_error": "In our tests on 11 semiconductors with no atom heavier than tellurium, r²SCAN's split-off energies were typically 5% under the measured ones (in Carrier and Wei, arXiv:cond-mat/0403409), while its gaps are usually too narrow, and its spin splittings have had only one test against measurement (Sakano et al., arXiv:1205.3005)."}, "notes": ["The bands, and so the gap, were made self-consistent with spin–orbit coupling, with no atom moved.", "The crystal has an inversion, which with time reversal keeps every level twofold, so no band's spins are split.", "Coordinates of k are in the reciprocal axes of the conventional cell.", "The remaining notes are on the crystal's structure and ground state.", "The gap of a halide in r²SCAN+rVV10 is typically 25 to 35% too narrow, by our tests."], "structure": {"cell": {"a": 6.908, "b": 11.628, "c": 6.676, "beta": 109.54}, "sites": [["Lu", "4g", 0, 0.1647, 0], ["Br", "8j", 0.2454, 0.172, 0.7523], ["Cl", "4i", 0.2109, 0, 0.2329]], "relaxed_in": "r²SCAN+rVV10", "starting_structure": "a calculated one, made by putting other elements into a structure from the Materials Project or the Crystallography Open Database and relaxing it with the learned potential PET-OMat"}, "values": {"r²SCAN_gap_without_the_coupling_eV": 4.46, "r²SCAN_gap_with_the_coupling_eV": 4.41, "valence_top_at": "zone-boundary point k = (0, 1, 0)", "conduction_bottom_at": "zone-boundary point k = (0.5, 0.5, −0.5)", "valence_spin_splitting_meV": 0, "valence_spin_splitting_coefficient_α_eV_Å": 0, "conduction_spin_splitting_meV": 0, "conduction_spin_splitting_coefficient_α_eV_Å": 0}, "ground_state": {"method": "r²SCAN+rVV10", "program": "dft", "energy_above_hull_meV_per_atom": 4, "magnetic_order": "none"}, "notes_on_the_results": {"notes": ["Without the coupling, neither edge is a threefold level that lies clear of the other bands, so no split-off energy is given."]}, "run_times": {"this_property": ["r²SCAN single point, 2 runs (8 atoms): 9 s (36 k-points) and 21 s (180 k-points) on 4 vCPUs (Intel Xeon).", "r²SCAN single point with band energies, 2 runs (8 atoms, 36 k-points): 9 s (bands at 13 k-points) and 21 s (bands at 68 k-points) on 4 vCPUs (Intel Xeon).", "r²SCAN+SOC single point with band energies (8 atoms, 36 k-points, with a search for the band edges over many further k-points): 12 s on 16 vCPUs (Intel Xeon).", "Together these used 7.2 vCPU-minutes."]}}